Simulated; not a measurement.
{"formula": "Ba2Ca2BiSbS", "space_group": "I4mm", "property": "refractive index and optical absorption", "method": {"name": "r²SCAN+rVV10 by independent particles, moved to HSE06's gap, without excitons, local fields, phonons or spin–orbit coupling", "program": "dft", "known_error": "In our test on PbTe, whose gap spin–orbit coupling nearly closes, this method falsely made it a solar cell of 28% efficiency."}, "notes": ["If p, d or f levels of Bi and Sb form a band edge, spin–orbit coupling mixes them, which can shrink the spread between polarisations.", "The onsets share the error of HSE06's gap. In our tests on 56 compounds of Tl, Pb or Bi, HSE06 without spin–orbit coupling missed the measured gap by 0.5 eV on average, and was usually too wide.", "Coordinates of k are in the reciprocal axes of the conventional cell.", "The remaining notes are on the crystal's structure and ground state.", "The ground state's two gaps alone don't show whether spin–orbit coupling has inverted the bands.", "Without spin–orbit coupling, the gap in r²SCAN+rVV10 of a compound of Pb, Bi or Po can be far wider than the real one, as it is in PbTe and Bi₂Te₃.", "With spin–orbit coupling a gap in r²SCAN+rVV10 is usually too narrow, unless the bands are inverted, so it needn't be nearer the real one than the gap without."], "caution": "Some of these results are doubtful; see the notes after them.", "values": {"refractive_index_at_long_wavelengths": 2.98, "electronic_permittivity": 8.86, "refractive_index_at_589_nm": 3.83, "refractive_index_at_589_nm_by_polarisation": {"across c": 3.88, "along c": 3.74}, "birefringence_at_long_wavelengths": 0.176, "birefringence_at_589_nm": 0.142, "abbe_number": null, "onset_of_direct_absorption_at_1_per_μm_eV": 1.04, "onset_above_band_gap_eV": 0.02, "onset_of_direct_absorption_at_10_per_μm_eV": 1.97, "direct_absorption_at_589_nm_per_μm": 13, "efficiency_of_an_ideal_solar_cell_0.5_μm_thick_by_direct_absorption_percent": 30.3}, "structure": {"cell": {"a": 5.241, "c": 18.062}, "sites": [["Ba", "2a", 0, 0, 0], ["Ba", "2a", 0, 0, 0.3472], ["Ca", "4b", 0, 0.5, 0.1715], ["Bi", "2a", 0, 0, 0.8003], ["Sb", "2a", 0, 0, 0.5471], ["S", "2a", 0, 0, 0.1733]], "relaxed_in": "r²SCAN+rVV10", "starting_structure": "a calculated one from the Open Quantum Materials Database"}, "ground_state": {"method": "r²SCAN+rVV10", "program": "dft", "energy_above_hull_meV_per_atom": 0, "magnetic_order": "none"}, "notes_on_the_results": {"notes": ["Spin–orbit coupling takes much of HSE06's gap, so this spectrum, which lacks it, may be far from the real one.", "Every transition is moved up by 0.22 eV, which makes the least direct gap 1.02 eV, as in HSE06. That is also its band gap.", "The transition across r²SCAN+rVV10's least direct gap, at the zone-boundary point k = (0, 0, 1), is allowed: its Kane energy 2|p|²/m is 2.51 eV, as a mean over polarisations (3.8 across c and 0.00 along c). That is summed over the 2 transitions within about 0.03 eV of the lowest.", "Some polarisation reaches 1 per μm at 1.03 eV, and at 1.56 eV all of them do, a spread of 0.53 eV. By axis, it is first reached at 1.03 eV across c and 1.56 eV along c.", "Up to 8 eV, the mean ε₂, smoothed, has peaks of 10 at 2.9 eV and 9.7 at 4.6 eV.", "Light of 589 nm lies above the direct gap, so the index there is the real part of a complex one, which we haven't tested and which can change fast with the wavelength. The mean index doesn't rise from 656 nm to 486, where it is 3.61 and 3.51, so it has no Abbe number.", "Sunlight (AM1.5G) offers 47.1 mA/cm² above the band gap of 1.02 eV, of which a film 500 nm thick on a mirror, with no reflection at its front, absorbs 45.1. With only the radiative loss of a perfect absorber with that gap, a film's efficiency would be 30.3%.", "Spin–orbit coupling, which is left out, narrows the least direct gap by 0.46 eV, and may move the onsets by as much. A solar cell's efficiency could be far from this one.", "Spin–orbit coupling may invert these bands, which would make this spectrum's edge false."]}, "run_times": {"this_property": ["HSE06 single point with band energies (7 atoms, 75 k-points, bands at 3 k-points): 30 s on 16 vCPUs (AMD EPYC).", "r²SCAN+rVV10 single point with independent-particle optics, 2 runs (7 atoms, 147 k-points): 33 s (1 k-point for the optics, 33 empty bands) and 2.2 min (63 empty bands) on 4 vCPUs (AMD EPYC).", "Together these used 19 vCPU-minutes."]}}